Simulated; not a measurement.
{"formula": "LaGaBi2", "space_group": "P6/mmm", "property": "vacancy", "of": {"defect": "Ga vacancy", "charge": 0}, "method": {"name": "r²SCAN+rVV10 supercell, relaxed in a fixed cell", "program": "dft", "known_error": "In 25 pure metals the vacancy's energy was 0.3 eV from the measured one on average and up to 1.1 eV off; no alloy or metallic compound was checked, and of magnetic compounds only two oxides, whose O vacancies were 0.3 and 0.9 eV too high."}, "notes": ["It is in a supercell of 72 atoms that repeats every 13.1 Å.", "Its cell was run without spin, so no moment was looked for.", "In the compound the chemical potential of Ga is at most its element's, and wherever it is lower, the vacancy costs less by as much.", "The values leave out spin–orbit coupling."], "caution": "Some of these results are doubtful; see the notes after them.", "values": {"formation_energy_with_its_atom_put_in_its_element_eV": 0.79, "the_same_with_no_atom_moved_eV": 1.21, "element_as": "α-Ga (space group Cmce)", "change_of_net_moment_muB": null}, "structure": {"cell": {"a": 13.621, "c": 4.364}, "sites": [["La", "6l", 0.2257, 0.4514, 0], ["Ga", "6j", 0.1813, 0, 0], ["Bi", "1b", 0, 0, 0.5], ["Bi", "2d", "1/3", "2/3", 0.5], ["Bi", "3f", 0.5, 0, 0], ["Bi", "6k", 0.3243, 0, 0.5]], "relaxed_in": "r²SCAN+rVV10", "starting_structure": "a measured one from the Crystallography Open Database"}, "ground_state": {"method": "r²SCAN+rVV10", "program": "dft", "energy_above_hull_meV_per_atom": 0, "magnetic_order": "none"}, "notes_on_the_results": {"notes": ["The energy with no atom moved is rough, since it adds the gain by relaxing as found on the relaxation's coarser k-points.", "Relaxing moves the nearest atoms: 2 Ga by 0.64 Å inwards; 2 Bi by 0.09 Å inwards. The only distance that shortens by 0.4 Å or more, to under 3.6 Å, is Ga–Ga, from 4.28 to 3.17 Å.", "The final run's finer k-points lowered the vacancy's energy by 0.43 eV, which is included. One Bi lies 9.4 Å away, about as far as the supercell reaches, yet its bond to one Bi, which is 6.2 Å from the defect, goes from 3.24 to 3.37 Å. So the distortion may be that of the defect and its copies together, and a lone one's may differ. A learned potential (PET-OMat) gave DFT its first guess, and found no other low minimum by pushing the atoms around this vacancy. From the undistorted crystal, DFT reached the same energy."]}, "run_times": {"this_property": ["The learned potential PET-OMat, relaxations of a supercell with a vacancy (71 atoms, 1 defect position): 33 s on 16 vCPUs (Intel Xeon).", "r²SCAN+rVV10 relaxation in a fixed cell, 3 runs (2×2×2 k-mesh): from 52 s (72 atoms, 5 steps) to 78 s (71 atoms, 8 steps) on 16 vCPUs (AMD EPYC), summing to 3.2 min.", "r²SCAN+rVV10 single point, 3 runs: from 32 s (24 atoms, 24 k-points) to 3.3 min (71 atoms, 2×2×2 k-mesh) on 4 vCPUs, summing to 4.8 min.", "r²SCAN+rVV10 single point (71 atoms, 5×5×5 k-mesh): 4.7 min on 16 vCPUs (Intel Xeon).", "Together these used 2.6 vCPU-hours.", "Its runs, timed or not, include those on the perfect crystal, but not any shared ones behind its element's energy."]}}